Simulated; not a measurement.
{"formula": "Ge2TeSe", "space_group": "Pm", "property": "Seebeck coefficient against doping and temperature", "of": {"carriers": "electrons"}, "method": {"name": "Boltzmann equation at a constant relaxation time, on r²SCAN's bands with spin–orbit coupling and without rVV10", "program": "The DFT code and BoltzTraP2 26.3.1", "known_error": "In our tests on six undoped semimetals at 300 K, it had the wrong sign in four, and missed the measured coefficients by 9 to 177 μV/K. In later tests with the DFT code on ScAs and WSi₂, whose bands overlap by over 1 eV, it had the right signs, and missed their small coefficients by up to 7 μV/K. In our tests on 18 doped crystals with gaps under 1 eV in r²SCAN, it missed 76 measured coefficients by 24 μV/K in the median, and nine in ten by under 100."}, "notes": ["BoltzTraP2 interpolated the bands from 629 k-points that symmetry leaves distinct, and misses further points near the edges by about 4 meV.", "The undoped values hang on the gap, and the coefficient above all on the assumption that electrons and holes have the same relaxation time.", "Each mass is that of one parabolic band with as many electrons and the same conductivity or Seebeck coefficient. Those are of the electrons alone, and count the undoped crystal's own among them.", "The values without an axis are for grains of all orientations side by side. In so low a symmetry the axes are the conductivity's principal ones, which are found anew at each doping and temperature.", "While one sign of carrier conducts, the coefficient depends on how the relaxation time changes with energy, and not on its length. The second set of values has scattering in proportion to the density of states, which in doped crystals missed measurements by more, nearly always falling short, and sometimes had the wrong sign.", "Doping only moves the Fermi level in the static crystal's bands, which is crude at 10²¹ per cm³. Phonon drag and polarons are left out, and whether the crystal can be so doped or so heated isn't calculated."], "caution": "Some of these results are doubtful; see the notes after them.", "structure": {"cell": {"a": 4.276, "b": 4.045, "c": 5.91, "beta": 94.32}, "sites": [["Ge", "1a", 0, 0, 0], ["Ge", "1b", 0.4645, 0.5, 0.4688], ["Te", "1a", 0.9223, 0, 0.5162], ["Se", "1b", 0.3965, 0.5, 0.03]], "relaxed_in": "r²SCAN+rVV10", "starting_structure": "an ordered model of a disordered alloy, made by putting other elements into a structure from the Materials Project or the Crystallography Open Database and relaxing it with the learned potential PET-OMat"}, "values": {"net_doping_per_cm3": [1e+18, 1e+19, 1e+20, 1e+21], "seebeck_coefficient_microvolt_per_K": {"300 K": [-78, -174, -80, -34], "600 K": [26, -94, -140, -71], "900 K": [47, 6, -159, -106]}, "seebeck_coefficient_with_scattering_by_density_of_states_microvolt_per_K": {"300 K": [26, -34, -39, 3], "600 K": [42, 17, -54, -1], "900 K": [24, 16, -44, -11]}, "seebeck_coefficient_by_axis_microvolt_per_K": {"best conducting": {"300 K": [-158, -160, -72, -34], "600 K": [106, -146, -130, -68], "900 K": [103, 60, -160, -100]}, "second": {"300 K": [-31, -178, -100, -33], "600 K": [-42, -39, -162, -69], "900 K": [4, -40, -164, -105]}, "third": {"300 K": [-3, -200, -67, -39], "600 K": [-6, -91, -125, -80], "900 K": [5, -26, -151, -122]}}, "conductivity_over_relaxation_time_1e18_per_ohm_m_s": {"300 K": [0.42, 1.4, 9.5, 67], "600 K": [1.9, 2.1, 9.1, 67], "900 K": [5.0, 5.0, 9.3, 66]}, "conductivity_over_relaxation_time_by_axis_1e18_per_ohm_m_s": {"best conducting": {"300 K": [0.53, 2.0, 12, 88], "600 K": [2.2, 2.4, 11, 86], "900 K": [6.6, 6.4, 11, 83]}, "second": {"300 K": [0.39, 1.1, 9.4, 71], "600 K": [1.9, 2.1, 9.5, 71], "900 K": [4.9, 5.1, 11, 70]}, "third": {"300 K": [0.33, 0.93, 7.5, 42], "600 K": [1.5, 1.7, 6.8, 43], "900 K": [3.5, 3.6, 6.7, 45]}}, "undoped_seebeck_coefficient_microvolt_per_K": {"300 K": 7, "600 K": 41, "900 K": 52}, "undoped_seebeck_coefficient_with_scattering_by_density_of_states_microvolt_per_K": {"300 K": 56, "600 K": 44, "900 K": 24}, "undoped_seebeck_coefficient_by_axis_microvolt_per_K": {"best conducting": {"300 K": -96, "600 K": 121, "900 K": 107}, "second": {"300 K": 44, "600 K": -24, "900 K": 9}, "third": {"300 K": 93, "600 K": 2, "900 K": 9}}, "undoped_conductivity_over_relaxation_time_1e18_per_ohm_m_s": {"300 K": 0.4, "600 K": 1.9, "900 K": 5.0}, "undoped_conductivity_over_relaxation_time_by_axis_1e18_per_ohm_m_s": {"best conducting": {"300 K": 0.45, "600 K": 2.3, "900 K": 6.7}, "second": {"300 K": 0.4, "600 K": 1.9, "900 K": 4.9}, "third": {"300 K": 0.35, "600 K": 1.5, "900 K": 3.5}}, "undoped_carriers_of_each_sign_per_cm3": {"300 K": 1.1e+18, "600 K": 7.4e+18, "900 K": 2.4e+19}, "fermi_level_above_the_conduction_band_bottom_eV": {"300 K": [-0.01, 0.05, 0.17, 0.5], "600 K": [-0.02, 0.01, 0.15, 0.48], "900 K": [-0.02, -0.01, 0.11, 0.46]}, "conductivity_mass_in_electron_masses": {"300 K": [0.19, 0.21, 0.3, 0.42], "600 K": [0.26, 0.27, 0.31, 0.42], "900 K": [0.31, 0.31, 0.34, 0.43]}, "seebeck_mass_in_electron_masses": {"300 K": [0.3, 0.39, 0.6, 1.1], "600 K": [0.5, 0.52, 0.62, 1.2], "900 K": [0.63, 0.64, 0.7, 1.3]}, "highest_power_factor_over_relaxation_time_1e10_W_per_m_K2_s": {"300 K": 8.0, "600 K": 33, "900 K": 75}, "doping_at_that_power_factor_per_cm3": {"300 K": 1e+21, "600 K": 1e+21, "900 K": 1e+21}, "seebeck_coefficient_at_that_power_factor_microvolt_per_K": {"300 K": -34, "600 K": -71, "900 K": -106}, "with_a_coefficient_of_at_least_100_microvolt_per_K": {"highest_power_factor_over_relaxation_time_1e10_W_per_m_K2_s": {"300 K": 6.4, "600 K": 19}, "doping_at_that_power_factor_per_cm3": {"300 K": 6e+19, "600 K": 2e+20}, "seebeck_coefficient_at_that_power_factor_microvolt_per_K": {"300 K": -102, "600 K": -101}}, "gap_of_these_bands_eV": 0.02}, "ground_state": {"method": "r²SCAN+rVV10", "program": "dft", "energy_above_hull_meV_per_atom": 58, "magnetic_order": "none"}, "notes_on_the_results": {"notes": ["The undoped crystal's own electrons and holes change the coefficient by 10 μV/K or more up to 10¹⁸ per cm³ at 300 K, up to 10¹⁹ at 600 K and up to 10²⁰ at 900 K, and the second set's often at heavier doping and lower temperature too. Those values, of which some even have their sign reversed, hang on the gap, and on giving electrons and holes the same relaxation time. r²SCAN usually makes a gap too narrow. HSE06 gives these bands a gap of 0.11 eV.", "The bands have a gap of 0.02 eV, against a gap or overlap of under 0.05 eV without spin–orbit coupling. A narrow gap or an overlap can change much with the method, and these results with it.", "Within 0.3 eV of their bottom, the conduction bands have minima at the zone-boundary point k = (0, 0.5, 0.5) (one valley), at a point near k = (0.46, 0, 0.4) (2 valleys, with one spin, 0.06 eV higher) and at a point near k = (0.48, 0.03, 0.4) (2 valleys, with one spin, 0.09 eV higher). Here k is in the reciprocal axes of the conventional cell. Valleys with a barrier of under 15 meV between them count as one. Where the coupling parts the spins, a valley that is named for a point may lie beside it.", "If the real crystal has a gap, even HSE06 may leave it too narrow or closed, since the structure was relaxed without one, which can move the bonds that set it.", "The highest power factor is sought among the dopings of 10¹⁷ to 10²¹ per cm³ that give the coefficient the carriers' own sign, and leave the Fermi level within 0.5 eV of the gap. At 300, 600 and 900 K it is still rising at one of those limits. At 300 and 600 K its coefficient is under 100 μV/K in size, so the carriers' own conduction of heat would leave a poor thermoelectric.", "The remaining notes are on the crystal's structure and ground state.", "The ground state's bands, in r²SCAN+rVV10, touch or overlap only slightly, and that functional can close a real gap."]}, "run_times": {"this_property": ["r²SCAN single point, 2 runs (4 atoms): 5 s (90 k-points) and 8 s (350 k-points) on 4 vCPUs (AMD EPYC).", "r²SCAN single point with band energies, 5 runs (4 atoms, 216 k-points): from 6 s (bands at 20 k-points) to 15 s (bands at 339 k-points) on 4 vCPUs (AMD EPYC), summing to 42 s.", "r²SCAN single point with band energies (4 atoms, 216 k-points, bands at 2,024 k-points): 24 s on 16 vCPUs (AMD EPYC).", "r²SCAN+SOC single point with band energies, 3 runs (4 atoms, 200 k-points): from 12 s (bands at 108 k-points) to 30 s (bands at 291 k-points) on 16 vCPUs (AMD EPYC), summing to 62 s.", "BoltzTraP2, band interpolation and Boltzmann transport (4 atoms, 12 bands, 629 irreducible k-points): 10 s on 4 vCPUs (Intel Xeon).", "BoltzTraP2, band interpolation and search for valleys (4 atoms, 12 bands, 629 irreducible k-points): 10 s on 4 vCPUs (AMD EPYC).", "Together these used 28 vCPU-minutes."]}}